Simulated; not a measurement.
{"formula": "LaNbO4", "space_group": "C2/c", "property": "relaxed structure and ground state", "method": {"name": "HSEsol", "program": "dft", "in_general": "The crystal is relaxed with density functional theory in a plane-wave PAW code, using HSEsol, a hybrid of PBEsol with a quarter of exact exchange at short range, with spin. DFT starts from a learned potential's guess (PET-MAD or PET-OMat) where that lies near the starting structure, and from the starting structure too where the guess goes far. A few collinear magnetic orders are tried wherever a moment survives, and the relaxation keeps the starting symmetry unless such an order lowers it. All this is at 0 K, for perfectly ordered crystals, without zero-point energy, spin–orbit coupling, a Hubbard U or long-range dispersion forces. Here r²SCAN relaxes each crystal first and searches its magnetic orders. HSEsol then relaxes it again on a coarser k-mesh, and its energy is corrected to the usual mesh by the change that r²SCAN shows between the two. In HSE06, where we tested it, that leaves an error of about 2 meV per atom in an insulator, and up to 20 in a metal. Where both functionals give a crystal no moments and a gap of over 0.15 eV, and r²SCAN shows that the coarser mesh displaces its structure, that is corrected in the same way.", "caveats": ["HSEsol keeps HSE06's screening length, which HSE06's authors chose partly by its agreement with 13 solids' measured band gaps, and this crystal may have been among them."]}, "structure": {"cell": {"a": 7.22, "b": 11.373, "c": 5.129, "beta": 130.08}, "sites": [["La", "4e", 0, 0.1308, 0.25], ["Nb", "4e", 0, 0.5997, 0.25], ["O", "8f", 0.1477, 0.2963, 0.6606], ["O", "8f", 0.2332, 0.4684, 0.1916]], "relaxed_in": "HSEsol", "starting_structure": "a measured one from the Crystallography Open Database", "before_relaxation": {"space_group": "C2/c", "cell": {"a": 7.358, "b": 11.542, "c": 5.216, "beta": 130.93}, "sites": [["La", "4e", 0, 0.1294, 0.25], ["Nb", "4e", 0, 0.6037, 0.25], ["O", "8f", 0.1442, 0.2964, 0.6553], ["O", "8f", 0.2359, 0.4661, 0.1838]]}}, "values": {"volume_Å3_per_atom": 13.43, "density_g_per_cm3": 6.1, "formation_energy_eV_per_atom": -3.337, "band_gap_eV": 5.18, "least_direct_gap_eV": 5.4, "magnetic_order": "none"}, "measured": ["Measured at an unlisted temperature: a = 7.358 Å, b = 11.542 Å, c = 5.216 Å and β = 130.93° (Physica Status Solidi, Sectio A: Applied Research 50, 695, 1978; COD 1525401). The relaxed volume is 3.7% smaller. In the measured cell, the relaxed fractional coordinates put every atom within 0.07 Å of its measured place."], "notes_on_the_results": {"notes": ["Relaxed LaNbO₄: space group C2/c, 12 atoms in the primitive cell, 13.43 Å³ per atom, 6.10 g/cm³", "Neighbours: La has 8 O at 2.42 to 2.54 Å. Nb has 6 O (2 at 1.84, 2 at 1.91 and 2 at 2.41 Å). O1 has 1 Nb at 1.84 Å and 2 La at 2.42 and 2.49 Å. O2 has 2 Nb at 1.91 and 2.41 Å and 2 La at 2.47 and 2.54 Å. The shortest Nb–Nb distance is 3.42 Å, La–Nb 3.63 Å and La–La 3.88 Å.", "Formation energy: −3.337 eV per atom, from double hcp La (space group P6_3/mmc), bcc Nb (space group Im-3m) and O₂ molecules.", "Magnetism: no moments.", "r²SCAN had relaxed the crystal to 13.99 Å³ per atom.", "Band gap (HSEsol): 5.18 eV, indirect, from Γ to the zone-boundary point k = (0, 1, 0). The least direct gap is 5.40 eV, at a point near k = (0, 0.78, 0). On this structure r²SCAN's gap is 4.20 eV, and its least direct gap is 4.40 eV. Here k is in the reciprocal axes of the conventional cell."]}, "run_times": {"this_calculation": ["r²SCAN single point, 4 runs (12 atoms): from 4 s (3×3×3 k-mesh) to 10 s (240 k-points) on 4 vCPUs, summing to 34 s.", "r²SCAN relaxation (12 atoms, 60 k-points, 8 steps): 10 s on 4 vCPUs (Intel Xeon 6975P-C).", "HSEsol relaxation (12 atoms, 3×3×3 k-mesh, 11 steps): 2.1 min on 16 vCPUs (AMD EPYC).", "r²SCAN single point with band energies (12 atoms, 60 k-points, bands at 110 k-points): 7 s on 16 vCPUs (AMD EPYC).", "r²SCAN single point with band energies (12 atoms, 60 k-points, bands at 20 k-points): 5 s on 4 vCPUs (AMD EPYC).", "HSEsol single point with band energies (12 atoms, 32 k-points, bands at 6 k-points): 34 s on 16 vCPUs (AMD EPYC).", "Together these used 48 vCPU-minutes."]}}